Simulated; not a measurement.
{"formula": "Ti10Sn3Sb3", "space_group": "P-62m", "property": "Mössbauer parameters", "of": {"nucleus": "119Sn"}, "method": {"name": "r²SCAN", "program": "dft", "known_error": "In our tests its isomer shifts missed 27 measured ones by 0.12 mm/s on average, and its splittings were typically a quarter off, and too large for tin(II)."}, "notes": ["The parameters are for atoms at rest. Velocities are for the γ ray of 23.87 keV. The splitting has the sign of eQVzz, for the excited level's tabulated quadrupole moment Q of −132 mb (Stone, IAEA, INDC(NDS)-0833, 2021).", "The hyperfine field rests on the calculated magnetic order, leaves out its orbital and dipolar parts, and isn't given as a value. At Sb in Pd₂MnSb it was 15% too large (Phys. Rev. C 13, OSTI 7362589).", "The isomer shift is against CaSnO₃ or SnO₂, from the density at the nucleus by a straight line that is fitted to the measured shifts of 27 sites. How well it ranks similar crystals hasn't been tested.", "Spin–orbit coupling is left out, which can move the gradients at and beside Sn and Sb. In our tests it moved some heavy elements' by next to nothing, and Bi's in Bi₂Se₃ by over half.", "The gradients are those of the magnetic state, whose order, uneven filling of the orbitals or slight distortion can give a site a gradient or an asymmetry that the structure's symmetry forbids.", "The remaining notes are on the crystal's structure and ground state.", "r²SCAN can give a metal moments that are too large, or that the real one lacks, and can choose the wrong order."], "structure": {"cell": {"a": 8.043, "c": 5.4}, "sites": [["Ti", "3f", 0.2577, 0, 0], ["Ti", "3g", 0.7787, 0, 0.5], ["Ti", "4h", "1/3", "2/3", 0.2475], ["Sn", "3f", 0.6169, 0, 0], ["Sb", "3g", 0.3976, 0, 0.5]], "relaxed_in": "r²SCAN", "starting_structure": "a calculated one, made by putting other elements into a structure from the Materials Project or the Crystallography Open Database and relaxing it with the learned potential PET-OMat"}, "values": {"sites": {"Sn": {"isomer_shift_mm_per_s": 1.71, "quadrupole_splitting_mm_per_s": -1.28, "Vzz_1e21_V_per_m2": 14.3, "asymmetry": 0.69, "Vzz_axis": "along c", "contact_hyperfine_field_T": null}}}, "ground_state": {"method": "r²SCAN", "program": "dft", "energy_above_hull_meV_per_atom": 18, "magnetic_order": "ferromagnetic"}, "notes_on_the_results": {"notes": ["At Sn the calculation gives a contact hyperfine field of −7.3 T, counted as positive along the crystal's net spin moment.", "By Löwdin's projections, Sn's valence shell holds 1.39 s and 3.34 p electrons, of which the p orbital along the axis of Vzz holds 1.03 electrons, and the two across it 1.15 each on average. These counts move charge from anions to cations, so they compare only between sites with like neighbours, and to about 0.03 electron. In our tests an imbalance of under 0.2 electron followed the gradient poorly. In a few test crystals an s electron was worth about +3.6 mm/s of shift, and a p electron −0.4."]}, "run_times": {"this_property": ["r²SCAN single point with electric field gradients, 2 runs (16 atoms, spin-polarised): 53 s (324 k-points) and 94 s (768 k-points) on 16 vCPUs (AMD EPYC).", "r²SCAN single point (16 atoms, 324 k-points, spin-polarised): 59 s on 16 vCPUs (AMD EPYC).", "Together these used 55 vCPU-minutes."]}}